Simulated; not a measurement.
{"material": "amorphous Ta₃₉Ti₂₉B₂₄Nb₈", "family": "amorphous metals", "design": {"base": "Ta", "second": "Ti", "second_percent": 29, "third": "Nb", "third_percent": 8, "fourth": "B", "fourth_percent": 24}, "nominal_atomic_percent": {"B": 24.0, "Nb": 8.0, "Ta": 39.0, "Ti": 29.0}, "method": "One cell of this glass, which learned potentials quenched from the melt and DFT then relaxed. One cell's values scatter about the glass's. So fast a quench leaves more disorder than a real glass has, and the composition may really crystallise or unmix. VASP then calculated the cells in r²SCAN at one k-point, without spin. A cell counts as relaxed if no force is over 0.15 eV/Å. For the moduli, our DFT code relaxed the atoms of this cell further, to a tolerance of 0.01 eV/Å, in r²SCAN at one k-point, at VASP's volume and with spin treated as in VASP. Atoms moved by up to 0.73 Å, so the moduli are of a slightly different structure from the other values'. Our DFT code then relaxed the atoms again under each of six strains, at ±1%. A cell gives no moduli if an atom then moves by over 0.15 Å. One k-point is coarse for a metal, so a finer mesh could move the moduli either way. The moduli are Voigt's averages, an upper bound. Neighbours are counted within the mean of their solid-angle shells (but within 0.4 Å of the sum of their covalent radii for a pair of B or P with B, Si, P or Ge), and their means are over the atoms. The mean bond length is over all those pairs. The check against measurements used each kind of bond's median instead, and not this mean. The formation energy is from the elements' crystals and molecules, whose runs had their own cutoff and k-meshes, with no correction.", "check_against_measurements": {"summary": "Against measurements on amorphous metals, this method's mean error, and its root-mean-square error in a change, were: density 3% high and 9% (31 cases); Young's modulus 9% low and 17% (58 cases, and 2 with no value). Over amorphous materials of all sorts, they were 1% high and 2% for 50 bond lengths, and 1% high and 13% for 53 coordination numbers. No formation energy or thermal conductivity was compared. Magnetisations were compared almost only for alloys rich in Fe, Co and Ni. The spins start parallel, so a dilute alloy can keep a moment here and really be no ferromagnet, as Co₄₅Y₅₅ did, with 0.12 T. Moduli for which DFT relaxed the atoms under strain, as here, weren't compared with measurements. In those that were, a learned potential proposed how the atoms shift, which relaxes them less fully, and so gives stiffer values. So this record's method is probably further below measured moduli, on average, than that comparison shows.", "properties": {"density": {"bar": "missed, with an error in a change of 9%, against a bar of 5.5% and 80% for predicting no change", "least_change_taken_as_resolved": "10%"}, "Young's modulus": {"bar": "unchecked", "least_change_taken_as_resolved": "22%"}}}, "atoms_in_the_cell": {"B": 24, "Nb": 8, "Ta": 40, "Ti": 29}, "density_g_per_cm3": 10.521, "youngs_modulus_gpa": 134.334, "mean_coordination": 11.842, "mean_bond_length_angstrom": 2.797, "formation_energy_ev_per_atom": -0.129, "bulk_modulus_gpa": 171.115, "shear_modulus_gpa": 49.057, "failures": [], "structure_from_the_learned_potential": {"cubic_cell_side_angstrom": 11.517, "positions_angstrom": {"B": [[6.837, 10.073, 5.263], [4.34, 0.193, 3.437], [10.846, 9.633, 11.093], [8.178, 3.497, 10.114], [1.277, 9.699, 2.22], [8.877, 0.188, 8.987], [6.802, 4.702, 2.003], [7.52, 0.616, 0.577], [8.731, 7.18, 9.966], [4.455, 7.085, 0.935], [1.396, 7.029, 9.859], [4.655, 1.455, 2.206], [3.841, 5.96, 2.388], [0.318, 5.931, 9.101], [5.159, 0.234, 9.138], [11.451, 6.236, 5.884], [8.146, 1.397, 7.746], [3.752, 0.816, 7.887], [0.704, 8.873, 3.594], [9.908, 1.799, 4.484], [7.928, 10.488, 1.206], [7.691, 3.083, 8.352], [3.552, 8.438, 0.506], [11.214, 9.816, 7.632]], "Nb": [[7.159, 10.779, 7.642], [10.171, 0.365, 6.899], [1.872, 6.511, 7.391], [4.523, 9.43, 10.238], [0.5, 2.085, 5.572], [2.295, 10.707, 4.205], [8.873, 6.477, 2.558], [4.239, 2.434, 9.744]], "Ta": [[10.862, 10.944, 4.299], [3.682, 4.521, 7.873], [10.67, 4.578, 4.256], [4.404, 10.025, 7.704], [8.096, 5.294, 0.163], [3.037, 8.128, 2.693], [7.169, 10.273, 10.37], [6.362, 4.839, 6.804], [5.202, 0.417, 11.505], [6.322, 7.161, 10.763], [10.499, 4.475, 10.215], [6.035, 6.791, 2.588], [4.845, 7.128, 7.677], [2.763, 0.046, 9.968], [1.974, 4.32, 2.598], [0.485, 2.261, 11.025], [4.848, 0.063, 5.619], [9.555, 11.492, 11.251], [8.983, 6.032, 6.066], [1.752, 11.251, 6.94], [1.872, 4.596, 10.132], [9.529, 9.406, 9.156], [7.959, 0.559, 5.179], [3.374, 10.741, 1.556], [0.685, 0.013, 0.95], [3.622, 6.782, 10.048], [3.223, 8.541, 5.745], [6.379, 2.707, 0.875], [2.115, 6.39, 0.723], [9.049, 9.299, 6.183], [8.743, 3.156, 6.187], [10.422, 9.561, 1.909], [2.693, 1.8, 3.524], [5.803, 9.208, 1.253], [10.875, 7.202, 10.932], [6.068, 4.475, 9.55], [7.964, 9.392, 3.354], [6.598, 7.658, 5.436], [1.544, 2.271, 8.319], [0.073, 11.321, 9.364]], "Ti": [[11.357, 2.201, 2.618], [8.595, 5.201, 8.617], [1.548, 9.073, 11.392], [11.055, 4.623, 1.241], [3.058, 2.308, 0.807], [1.774, 4.337, 5.503], [8.531, 3.208, 2.984], [9.074, 0.563, 2.49], [5.031, 9.456, 3.922], [7.149, 4.941, 4.336], [8.505, 8.358, 0.46], [9.262, 2.568, 0.407], [0.549, 8.72, 5.925], [7.159, 1.46, 9.891], [11.195, 4.496, 7.357], [4.763, 3.932, 2.929], [5.846, 2.271, 4.427], [3.498, 2.382, 6.171], [10.553, 7.289, 7.891], [10.286, 7.766, 4.353], [0.104, 7.178, 2.116], [1.767, 8.981, 8.565], [5.91, 1.928, 7.411], [7.503, 7.778, 8.096], [4.755, 4.91, 0.469], [6.406, 0.101, 2.703], [9.876, 2.281, 8.978], [4.244, 5.945, 4.952], [1.489, 6.58, 4.287]]}}, "structure_relaxed_by_dft": {"cubic_cell_side_angstrom": 11.497, "positions_angstrom": {"B": [[6.843, 10.018, 5.331], [4.31, 0.258, 3.489], [10.821, 9.596, 11.114], [8.215, 3.508, 9.95], [1.257, 9.722, 2.289], [8.852, 0.202, 8.975], [6.814, 4.713, 1.982], [7.486, 0.603, 0.592], [8.833, 6.967, 9.931], [4.497, 7.079, 0.934], [1.481, 7.039, 9.844], [4.569, 1.478, 2.243], [3.936, 5.954, 2.352], [0.398, 6.003, 9.076], [5.056, 0.263, 9.12], [11.377, 6.281, 5.897], [8.115, 1.36, 7.71], [3.672, 0.803, 7.93], [0.762, 8.799, 3.632], [9.88, 1.714, 4.477], [7.938, 10.448, 1.243], [7.657, 3.047, 8.273], [3.601, 8.463, 0.498], [11.168, 9.792, 7.685]], "Nb": [[7.098, 10.722, 7.674], [10.117, 0.296, 6.868], [1.865, 6.572, 7.377], [4.531, 9.466, 10.225], [0.432, 2.067, 5.619], [2.315, 10.66, 4.243], [8.985, 6.377, 2.448], [4.119, 2.424, 9.733]], "Ta": [[10.977, 10.976, 4.181], [3.665, 4.545, 7.706], [10.692, 4.681, 4.151], [4.29, 9.984, 7.705], [8.044, 5.165, 0.121], [3.036, 8.068, 2.644], [7.139, 10.259, 10.413], [6.235, 4.657, 6.67], [5.169, 0.475, 0.012], [6.367, 7.096, 10.701], [10.428, 4.615, 10.071], [6.105, 6.819, 2.535], [4.919, 7.09, 7.658], [2.698, 0.074, 10.026], [2.011, 4.429, 2.747], [0.553, 2.335, 10.902], [4.909, 0.012, 5.65], [9.515, 11.435, 11.266], [8.945, 6.003, 6.014], [1.683, 11.204, 7.005], [1.984, 4.609, 9.961], [9.478, 9.375, 9.182], [7.9, 0.547, 5.223], [3.389, 10.761, 1.596], [0.69, 0.062, 1.004], [3.682, 6.835, 10.023], [3.234, 8.463, 5.726], [6.404, 2.656, 1.055], [2.22, 6.263, 0.666], [9.035, 9.28, 6.196], [8.717, 3.145, 6.124], [10.386, 9.497, 1.925], [2.599, 1.801, 3.54], [5.796, 9.221, 1.27], [10.959, 7.255, 10.916], [5.986, 4.383, 9.487], [7.909, 9.369, 3.375], [6.575, 7.627, 5.436], [1.513, 2.258, 8.208], [0.016, 11.357, 9.393]], "Ti": [[11.323, 2.165, 2.597], [8.433, 5.184, 8.464], [1.558, 9.104, 11.48], [11.147, 4.568, 1.144], [2.954, 2.44, 0.893], [1.737, 4.319, 5.517], [8.545, 3.177, 2.98], [9.028, 0.539, 2.516], [5.031, 9.443, 3.908], [7.187, 4.926, 4.24], [8.518, 8.346, 0.401], [9.339, 2.575, 0.353], [0.486, 8.737, 5.963], [7.163, 1.484, 9.903], [11.153, 4.527, 7.371], [4.79, 3.934, 2.983], [5.821, 2.23, 4.484], [3.46, 2.328, 6.151], [10.449, 7.239, 7.919], [10.184, 7.783, 4.297], [0.213, 7.117, 2.096], [1.644, 8.974, 8.635], [5.864, 1.841, 7.416], [7.503, 7.817, 8.124], [4.835, 4.913, 0.471], [6.363, 0.149, 2.692], [9.874, 2.299, 8.879], [4.205, 5.989, 4.828], [1.48, 6.648, 4.411]]}}, "run_times": ["melt and quench on the learned potential PET-MAD-S 1.6, 6 runs (99 to 101 atoms): 6,652 to 7,717 s each on 4 vCPUs (AMD EPYC).", "tight r²SCAN relaxation in our DFT code, 6 runs (99 to 101 atoms): 30 to 141 s each on 16 vCPUs (AMD EPYC, Intel Xeon).", "r²SCAN relaxations in our DFT code at a strain of each sign, 26 runs (99 to 101 atoms): 68 to 256 s each on 16 vCPUs (AMD EPYC, Intel Xeon)."]}